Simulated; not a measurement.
{"formula": "Ge2As2Te5", "space_group": "P-3m1", "property": "phonon spectrum", "method": {"name": "harmonic phonons by finite displacements in r²SCAN+rVV10", "program": "Our DFT code for the forces and phonopy 4.13 for the interpolation, with our own scripts for the force constants and sums", "known_error": "In our tests of r²SCAN, 11 of 136 crystals with a measured structure had an imaginary mode, and in 7 crystals whose lowest mode was at 20i to 73i cm⁻¹, VASP's lay within 9 cm⁻¹ of it."}, "notes": ["The force constants are from frozen waves at 8 distinct wavevectors, on a superlattice that is at least 16 Å across.", "The LO–TO splitting is from Born charges and ε∞ found by perturbation theory in our DFT code with r²SCAN.", "The zone's boundary is listed only where a wave doubles the cell.", "The dispersion's lines are in the reciprocal axes of the conventional cell, and run from Γ up to the wave that doubles the primitive cell. A point with * is interpolated, which is least sure for the lowest branches, and can make a real mode imaginary. At ζ = 0 the longitudinal modes have their shift for that direction.", "A negative frequency is an imaginary one.", "The values leave out spin–orbit coupling.", "The remaining notes are on the crystal's structure and ground state.", "The ground state's two gaps alone don't show whether spin–orbit coupling has inverted the bands.", "With spin–orbit coupling a gap in r²SCAN+rVV10 is usually too narrow, unless the bands are inverted, so it needn't be nearer the real one than the gap without."], "caution": "Some of these results are doubtful; see the notes after them.", "values": {"has_imaginary_modes": true, "most_imaginary_frequency_cm-1": -81, "most_imaginary_at": "Γ", "highest_frequency_cm-1": 193, "optical_frequencies_at_gamma_cm-1": [-81, -81, 26, 26, 48, 57, 57, 72, 85, 85, 98, 98, 106, 107, 110, 110, 120, 120, 125, 125, 126, 168, 189, 193], "frequencies_at_zone_boundary_cm-1": {"A": [-50, -50, 19, 21, 21, 22, 22, 40, 59, 59, 78, 82, 82, 85, 85, 107, 110, 110, 123, 123, 123, 124, 124, 151, 168, 191, 193], "M": [-31, 19, 39, 47, 63, 71, 72, 74, 78, 79, 82, 84, 90, 91, 93, 96, 99, 107, 110, 113, 114, 120, 122, 122, 139, 173, 176], "L": [-30, -12, 49, 55, 66, 69, 72, 73, 75, 80, 82, 85, 89, 90, 93, 96, 99, 103, 110, 112, 115, 120, 122, 122, 144, 173, 176]}, "dispersion_cm-1": {"(ζ, 0, 0)": {"ζ = 0": [-81, 0, 0, 0, 26, 26, 48, 57, 57, 72, 85, 85, 98, 98, 106, 107, 109, 110, 116, 120, 125, 125, 126, 142, 168, 189, 193], "ζ = 1/4": [-23, 12, 41, 45, 50, 53, 55, 63, 67, 73, 77, 80, 81, 85, 93, 96, 102, 106, 110, 112, 117, 121, 138, 146, 158, 169, 171], "ζ = 1/2": [-31, 19, 39, 47, 63, 71, 72, 74, 78, 79, 82, 84, 90, 91, 93, 96, 99, 107, 110, 113, 114, 120, 122, 122, 139, 173, 176]}, "(ζ, ζ, 0)": {"ζ = 0": [-81, 0, 0, 0, 26, 26, 48, 57, 57, 72, 85, 85, 98, 98, 106, 107, 109, 110, 116, 120, 125, 125, 126, 142, 168, 189, 193], "ζ = 1/3*": [37, 43, 43, 62, 68, 70, 70, 79, 80, 82, 82, 88, 88, 89, 89, 99, 99, 100, 108, 115, 115, 120, 145, 145, 146, 153, 153], "ζ = 1/2": [-31, 19, 39, 47, 63, 71, 72, 74, 78, 79, 82, 84, 90, 91, 93, 96, 99, 107, 110, 113, 114, 120, 122, 122, 139, 173, 176]}, "(0, 0, ζ)": {"ζ = 0": [-81, -81, 0, 0, 0, 26, 26, 48, 57, 57, 76, 85, 85, 98, 98, 107, 110, 110, 120, 120, 123, 125, 125, 147, 168, 190, 193], "ζ = 1/4*": [-69, -69, 11, 11, 12, 24, 24, 44, 58, 58, 77, 85, 85, 92, 92, 107, 110, 110, 121, 121, 123, 125, 125, 149, 168, 191, 193], "ζ = 1/2": [-50, -50, 19, 21, 21, 22, 22, 40, 59, 59, 78, 82, 82, 85, 85, 107, 110, 110, 123, 123, 123, 124, 124, 151, 168, 191, 193]}}, "density_of_states": {"bin_width_cm-1": 10, "percent_of_modes": [0, 1, 2, 3, 6, 6, 9, 11, 11, 11, 8, 11, 5, 2, 4, 3, 4, 2, 0, 0], "percent_imaginary": 1.0}, "mean_frequency_cm-1": null, "zero_point_energy_meV_per_atom": null, "vibrational_entropy_J_per_K_mol_atoms": null, "isochoric_heat_capacity_J_per_K_mol_atoms": null}, "structure": {"cell": {"a": 4.117, "c": 16.731}, "sites": [["Ge", "2d", "1/3", "2/3", 0.1054], ["As", "2c", 0, 0, 0.3182], ["Te", "1a", 0, 0, 0], ["Te", "2d", "1/3", "2/3", 0.4103], ["Te", "2d", "1/3", "2/3", 0.7925]], "relaxed_in": "r²SCAN+rVV10", "starting_structure": "a calculated one from the Materials Project"}, "ground_state": {"method": "r²SCAN+rVV10", "program": "our DFT code", "energy_above_hull_meV_per_atom": 30, "magnetic_order": "none"}, "notes_on_the_results": {"notes": ["There are imaginary modes at 6 of the 8 wavevectors that were calculated. The lowest calculated mode is 81i cm⁻¹ at Γ. It has 39% of its kinetic energy on As, 32% on Te and 28% on Ge, and moves the atoms mostly perpendicular to c. As moves furthest. So the crystal would distort at 0 K, unless zero-point motion prevents it. Heat can make such a structure stable, which harmonic phonons can't show.", "The optical frequencies at Γ are without the shift of the longitudinal modes, which takes none above the highest.", "The sums over the modes don't count as values, since they need every mode to be real. With every imaginary mode, which is 1.0% of all, taken as a real one of the same size, the sums over the zone give a mean frequency of 92 cm⁻¹, a zero-point energy of 17.2 meV per atom, and at 298 K an entropy of 47.9 and a heat capacity of 24.5 J/(K·mol of atoms).", "The remaining notes are on the crystal's structure and ground state.", "In r²SCAN+rVV10, a gap as narrow as this crystal's is often half the real one, or less."]}, "run_times": {"this_property": ["Our DFT code, r²SCAN+rVV10 single point (9 atoms, 288 k-points): 27 s on 4 vCPUs (AMD EPYC).", "Our DFT code, r²SCAN+rVV10 single point, 67 runs: from 21 s (9 atoms, 288 k-points) to 2.9 min (36 atoms, 72 k-points) on 16 vCPUs (AMD EPYC), summing to 85 min.", "Our DFT code, r²SCAN DFPT permittivity and Born charges with their ground state (9 atoms, 225 k-points, 3,375-point k-mesh for the density and further k-points of its own for the field's response): 4.0 min on 16 vCPUs (AMD EPYC).", "phonopy, phonon spectrum and thermal properties from given force constants (9 atoms): 3 s on 4 vCPUs (AMD EPYC).", "phonopy, phonon density of states from given force constants (9 atoms): 2 s on 4 vCPUs (AMD EPYC).", "phonopy, phonon dispersion from given force constants (9 atoms): 2 s on 4 vCPUs (AMD EPYC).", "Together these used 24 vCPU-hours."]}}